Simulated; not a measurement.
{"material": "amorphous Si₀.₆Zr₀.₄O₁.₂₂N₀.₅₂ on 4H-SiC", "family": "amorphous insulators on GaN and silicon carbide", "design": {"channel": "4H-SiC", "host": "Si", "guest": "Zr", "share": 0.4, "nitrogen": 0.3}, "what": "one periodic stack of amorphous Si₀.₆Zr₀.₄O₁.₂₂N₀.₅₂ and 4H-SiC(0001), with two interfaces", "formula": "Zr16C120H24N24O56Si144", "method": "Quenched from the melt with the learned potential PET-MAD, and partly relaxed in r²SCAN with the channel's inner planes held. The barriers use this stack's line-up, HSE06 edges for the channel, and dielectric-dependent PBE0 edges for the vibrating glass. The channel is two mirrored halves, whose backs are capped with hydrogen and face each other across a gap.", "check_against_measurements": {"summary": "Barriers for holes were compared with 18 photoemission values from three groups, mostly of simple oxides on GaN. A change of insulator within one group's values was 0.63 eV off, against 1.03 eV for predicting no change, but among the metal oxides alone it was hardly better than predicting no change. Barriers for electrons failed the same check (1.6 eV off, no better than no change), and oxynitrides, the interface's own dipole and the other properties are unchecked.", "properties": {"barrier for holes": {"bar": "missed, with an error in a change of 0.63 eV, where 0.5 was allowed and predicting no change gives 1.03", "least_change_taken_as_resolved": "0.65 eV"}}, "failed": {"barrier for electrons": "an error in a change of 1.63 eV, against a bar of 0.50 and 1.60 for predicting no change"}}, "caveats": ["The hybrid's gaps of these glasses can miss those of real films by about 2 eV either way. Silica's is 9.9 eV against a measured 8.9 (Afanas'ev and Stesmans, 2000), and MgO's barriers on GaN are 2.3 eV for holes and 0.1 for electrons, against a measured 1.2 and 2.8 (Supardan and colleagues, 2019)."], "caution": "Some of these results are doubtful; see the notes after them.", "against_photoemission": "This very pair wasn't compared. In the check's SiO₂ on 4H-SiC, the insulator's conduction edge over the channel's valence edge is 0.13 eV above one group's measured value, and the barrier for holes is 0.88 eV above one group's measured value. Nitrogen moves the valence edge, and this design may miss by another amount.", "quench_ps": 13.8, "barriers_ev": {"electrons": 1.125, "holes": 1.046}, "r2scan_gap_at_one_k_point_ev": 2.24, "largest_force_left_ev_angstrom": 0.215, "structure_from_learned_potential": {"lattice_angstrom": [[9.228, 5.328, 0.0], [-9.228, 5.328, 0.0], [0.0, 0.0, 45.933]], "sites_fractional": [["Si", 0.0068, 0.5043, 0.5942], ["Si", 0.1659, 0.8348, 0.5959], ["Si", 0.999, 0.9998, 0.5989], ["Si", 0.1656, 0.3326, 0.5972], ["Si", 0.3346, 0.6679, 0.5958], ["Si", 0.3319, 0.1676, 0.5984], ["Si", 0.5042, 0.502, 0.595], ["Si", 0.669, 0.8345, 0.5972], ["Si", 0.4997, 0.9982, 0.5967], ["Si", 0.6729, 0.3348, 0.5984], ["Si", 0.8318, 0.6673, 0.5969], ["Si", 0.834, 0.1702, 0.5981], ["C", 0.1707, 0.6715, 0.5816], ["C", 0.3337, 0.0019, 0.5837], ["C", 0.1651, 0.1654, 0.5837], ["C", 0.3338, 0.4998, 0.583], ["C", 0.5023, 0.8335, 0.5829], ["C", 0.5034, 0.3318, 0.5841], ["C", 0.6694, 0.67, 0.5822], ["C", 0.8352, 0.0039, 0.5845], ["C", 0.6675, 0.1677, 0.584], ["C", 0.8351, 0.5013, 0.5834], ["C", 0.9984, 0.8343, 0.5834], ["C", 0.0003, 0.3334, 0.5829], ["Si", 0.1675, 0.6678, 0.5411], ["Si", 0.3333, 0.0006, 0.5422], ["Si", 0.166, 0.166, 0.5424], ["Si", 0.3332, 0.4997, 0.5419], ["Si", 0.5005, 0.8332, 0.5419], ["Si", 0.5007, 0.3323, 0.5423], ["Si", 0.6674, 0.6677, 0.5416], ["Si", 0.8341, 0.0011, 0.5425], ["Si", 0.6668, 0.1672, 0.5422], ["Si", 0.8328, 0.4999, 0.5419], ["Si", 0.9995, 0.8338, 0.5421], ["Si", 0.9998, 0.3325, 0.5418], ["C", 0.1667, 0.5, 0.5282], ["C", 0.3333, 0.8333, 0.5282], ["C", 0.1667, 1.0, 0.5282], ["C", 0.3333, 0.3333, 0.5282], ["C", 0.5, 0.6667, 0.5282], ["C", 0.5, 0.1667, 0.5282], ["C", 0.6667, 0.5, 0.5282], ["C", 0.8333, 0.8333, 0.5282], ["C", 0.6667, 1.0, 0.5282], ["C", 0.8333, 0.3333, 0.5282], ["C", 0.0, 0.6667, 0.5282], ["C", 0.0, 0.1667, 0.5282], ["Si", 0.1667, 0.5, 0.487], ["Si", 0.3333, 0.8333, 0.487], ["Si", 0.1667, 1.0, 0.487], ["Si", 0.3333, 0.3333, 0.487], ["Si", 0.5, 0.6667, 0.487], ["Si", 0.5, 0.1667, 0.487], ["Si", 0.6667, 0.5, 0.487], ["Si", 0.8333, 0.8333, 0.487], ["Si", 0.6667, 1.0, 0.487], ["Si", 0.8333, 0.3333, 0.487], ["Si", 0.0, 0.6667, 0.487], ["Si", 0.0, 0.1667, 0.487], ["C", 0.1667, 0.6667, 0.4732], ["C", 0.3333, 0.0, 0.4732], ["C", 0.1667, 0.1667, 0.4732], ["C", 0.3333, 0.5, 0.4732], ["C", 0.5, 0.8333, 0.4732], ["C", 0.5, 0.3333, 0.4732], ["C", 0.6667, 0.6667, 0.4732], ["C", 0.8333, 0.0, 0.4732], ["C", 0.6667, 0.1667, 0.4732], ["C", 0.8333, 0.5, 0.4732], ["C", 0.0, 0.8333, 0.4732], ["C", 0.0, 0.3333, 0.4732], ["Si", 0.1667, 0.6667, 0.4322], ["Si", 0.3333, 0.0, 0.4322], ["Si", 0.1667, 0.1667, 0.4322], ["Si", 0.3333, 0.5, 0.4322], ["Si", 0.5, 0.8333, 0.4322], ["Si", 0.5, 0.3333, 0.4322], ["Si", 0.6667, 0.6667, 0.4322], ["Si", 0.8333, 0.0, 0.4322], ["Si", 0.6667, 0.1667, 0.4322], ["Si", 0.8333, 0.5, 0.4322], ["Si", 0.0, 0.8333, 0.4322], ["Si", 0.0, 0.3333, 0.4322], ["C", 1.0, 0.5, 0.4186], ["C", 0.1667, 0.8333, 0.4186], ["C", 0.0, 0.0, 0.4186], ["C", 0.1667, 0.3333, 0.4186], ["C", 0.3333, 0.6667, 0.4186], ["C", 0.3333, 0.1667, 0.4186], ["C", 0.5, 0.5, 0.4186], ["C", 0.6667, 0.8333, 0.4186], ["C", 0.5, 1.0, 0.4186], ["C", 0.6667, 0.3333, 0.4186], ["C", 0.8333, 0.6667, 0.4186], ["C", 0.8333, 0.1667, 0.4186], ["Si", 1.0, 0.5, 0.3773], ["Si", 0.1667, 0.8333, 0.3773], ["Si", 0.0, 0.0, 0.3773], ["Si", 0.1667, 0.3333, 0.3773], ["Si", 0.3333, 0.6667, 0.3773], ["Si", 0.3333, 0.1667, 0.3773], ["Si", 0.5, 0.5, 0.3773], ["Si", 0.6667, 0.8333, 0.3773], ["Si", 0.5, 1.0, 0.3773], ["Si", 0.6667, 0.3333, 0.3773], ["Si", 0.8333, 0.6667, 0.3773], ["Si", 0.8333, 0.1667, 0.3773], ["C", 0.1667, 0.6667, 0.3636], ["C", 0.3333, 0.0, 0.3636], ["C", 0.1667, 0.1667, 0.3636], ["C", 0.3333, 0.5, 0.3636], ["C", 0.5, 0.8333, 0.3636], ["C", 0.5, 0.3333, 0.3636], ["C", 0.6667, 0.6667, 0.3636], ["C", 0.8333, 0.0, 0.3636], ["C", 0.6667, 0.1667, 0.3636], ["C", 0.8333, 0.5, 0.3636], ["C", 0.0, 0.8333, 0.3636], ["C", 0.0, 0.3333, 0.3636], ["H", 0.1667, 0.6667, 0.3403], ["H", 0.3333, 0.0, 0.3403], ["H", 0.1667, 0.1667, 0.3403], ["H", 0.3333, 0.5, 0.3403], ["H", 0.5, 0.8333, 0.3403], ["H", 0.5, 0.3333, 0.3403], ["H", 0.6667, 0.6667, 0.3403], ["H", 0.8333, 0.0, 0.3403], ["H", 0.6667, 0.1667, 0.3403], ["H", 0.8333, 0.5, 0.3403], ["H", 0.0, 0.8333, 0.3403], ["H", 0.0, 0.3333, 0.3403], ["Si", 0.0018, 0.5041, 0.9993], ["Si", 0.1586, 0.8397, 0.9987], ["Si", 0.9909, 0.9982, 0.0], ["Si", 0.1672, 0.3308, 0.999], ["Si", 0.335, 0.676, 0.002], ["Si", 0.3337, 0.1684, 0.0035], ["Si", 0.4965, 0.4983, 0.9978], ["Si", 0.6652, 0.8393, 0.0008], ["Si", 0.4994, 0.0063, 0.001], ["Si", 0.667, 0.335, 0.0011], ["Si", 0.8256, 0.6619, 0.001], ["Si", 0.8356, 0.17, 0.0014], ["C", 0.1656, 0.6738, 0.0128], ["C", 0.3293, 0.9986, 0.0141], ["C", 0.1627, 0.1638, 0.0139], ["C", 0.3321, 0.5033, 0.0119], ["C", 0.5001, 0.8393, 0.0147], ["C", 0.5001, 0.3367, 0.015], ["C", 0.6611, 0.6678, 0.0129], ["C", 0.8313, 0.0019, 0.0151], ["C", 0.6671, 0.1691, 0.014], ["C", 0.8344, 0.4999, 0.0141], ["C", 0.9935, 0.8326, 0.0133], ["C", 0.0031, 0.3377, 0.0129], ["Si", 0.1662, 0.6683, 0.0547], ["Si", 0.3323, 0.9989, 0.0553], ["Si", 0.1654, 0.1661, 0.055], ["Si", 0.3335, 0.5004, 0.0543], ["Si", 0.5004, 0.8346, 0.0555], ["Si", 0.5004, 0.3347, 0.0554], ["Si", 0.6653, 0.6665, 0.0545], ["Si", 0.8332, 1.0, 0.0555], ["Si", 0.6666, 0.167, 0.0552], ["Si", 0.8336, 0.4997, 0.055], ["Si", 0.999, 0.8332, 0.0548], ["Si", 0.0008, 0.3344, 0.0545], ["C", 0.1667, 0.5, 0.0684], ["C", 0.3333, 0.8333, 0.0684], ["C", 0.1667, 1.0, 0.0684], ["C", 0.3333, 0.3333, 0.0684], ["C", 0.5, 0.6667, 0.0684], ["C", 0.5, 0.1667, 0.0684], ["C", 0.6667, 0.5, 0.0684], ["C", 0.8333, 0.8333, 0.0684], ["C", 0.6667, 1.0, 0.0684], ["C", 0.8333, 0.3333, 0.0684], ["C", 0.0, 0.6667, 0.0684], ["C", 0.0, 0.1667, 0.0684], ["Si", 0.1667, 0.5, 0.1096], ["Si", 0.3333, 0.8333, 0.1096], ["Si", 0.1667, 1.0, 0.1096], ["Si", 0.3333, 0.3333, 0.1096], ["Si", 0.5, 0.6667, 0.1096], ["Si", 0.5, 0.1667, 0.1096], ["Si", 0.6667, 0.5, 0.1096], ["Si", 0.8333, 0.8333, 0.1096], ["Si", 0.6667, 1.0, 0.1096], ["Si", 0.8333, 0.3333, 0.1096], ["Si", 0.0, 0.6667, 0.1096], ["Si", 0.0, 0.1667, 0.1096], ["C", 0.1667, 0.6667, 0.1234], ["C", 0.3333, 0.0, 0.1234], ["C", 0.1667, 0.1667, 0.1234], ["C", 0.3333, 0.5, 0.1234], ["C", 0.5, 0.8333, 0.1234], ["C", 0.5, 0.3333, 0.1234], ["C", 0.6667, 0.6667, 0.1234], ["C", 0.8333, 0.0, 0.1234], ["C", 0.6667, 0.1667, 0.1234], ["C", 0.8333, 0.5, 0.1234], ["C", 0.0, 0.8333, 0.1234], ["C", 0.0, 0.3333, 0.1234], ["Si", 0.1667, 0.6667, 0.1645], ["Si", 0.3333, 0.0, 0.1645], ["Si", 0.1667, 0.1667, 0.1645], ["Si", 0.3333, 0.5, 0.1645], ["Si", 0.5, 0.8333, 0.1645], ["Si", 0.5, 0.3333, 0.1645], ["Si", 0.6667, 0.6667, 0.1645], ["Si", 0.8333, 0.0, 0.1645], ["Si", 0.6667, 0.1667, 0.1645], ["Si", 0.8333, 0.5, 0.1645], ["Si", 0.0, 0.8333, 0.1645], ["Si", 0.0, 0.3333, 0.1645], ["C", 1.0, 0.5, 0.178], ["C", 0.1667, 0.8333, 0.178], ["C", 0.0, 0.0, 0.178], ["C", 0.1667, 0.3333, 0.178], ["C", 0.3333, 0.6667, 0.178], ["C", 0.3333, 0.1667, 0.178], ["C", 0.5, 0.5, 0.178], ["C", 0.6667, 0.8333, 0.178], ["C", 0.5, 1.0, 0.178], ["C", 0.6667, 0.3333, 0.178], ["C", 0.8333, 0.6667, 0.178], ["C", 0.8333, 0.1667, 0.178], ["Si", 1.0, 0.5, 0.2193], ["Si", 0.1667, 0.8333, 0.2193], ["Si", 0.0, 0.0, 0.2193], ["Si", 0.1667, 0.3333, 0.2193], ["Si", 0.3333, 0.6667, 0.2193], ["Si", 0.3333, 0.1667, 0.2193], ["Si", 0.5, 0.5, 0.2193], ["Si", 0.6667, 0.8333, 0.2193], ["Si", 0.5, 1.0, 0.2193], ["Si", 0.6667, 0.3333, 0.2193], ["Si", 0.8333, 0.6667, 0.2193], ["Si", 0.8333, 0.1667, 0.2193], ["C", 0.1667, 0.6667, 0.233], ["C", 0.3333, 0.0, 0.233], ["C", 0.1667, 0.1667, 0.233], ["C", 0.3333, 0.5, 0.233], ["C", 0.5, 0.8333, 0.233], ["C", 0.5, 0.3333, 0.233], ["C", 0.6667, 0.6667, 0.233], ["C", 0.8333, 0.0, 0.233], ["C", 0.6667, 0.1667, 0.233], ["C", 0.8333, 0.5, 0.233], ["C", 0.0, 0.8333, 0.233], ["C", 0.0, 0.3333, 0.233], ["H", 0.1667, 0.6667, 0.2563], ["H", 0.3333, 0.0, 0.2563], ["H", 0.1667, 0.1667, 0.2563], ["H", 0.3333, 0.5, 0.2563], ["H", 0.5, 0.8333, 0.2563], ["H", 0.5, 0.3333, 0.2563], ["H", 0.6667, 0.6667, 0.2563], ["H", 0.8333, 0.0, 0.2563], ["H", 0.6667, 0.1667, 0.2563], ["H", 0.8333, 0.5, 0.2563], ["H", 0.0, 0.8333, 0.2563], ["H", 0.0, 0.3333, 0.2563], ["Si", 0.6325, 0.9452, 0.7825], ["Zr", 0.9571, 0.3741, 0.8412], ["O", 0.5239, 0.9207, 0.8095], ["N", 0.2754, 0.3275, 0.7359], ["O", 0.5255, 0.5052, 0.6295], ["N", 0.9591, 0.9802, 0.9623], ["O", 0.351, 0.1627, 0.9678], ["N", 0.9484, 0.395, 0.6772], ["O", 0.1866, 0.3125, 0.9644], ["O", 0.6633, 0.8122, 0.7851], ["N", 0.6537, 0.3296, 0.9634], ["Si", 0.5084, 0.8665, 0.9502], ["O", 0.1482, 0.4592, 0.7143], ["Zr", 0.083, 0.1121, 0.7284], ["N", 0.6016, 0.878, 0.6892], ["N", 0.4998, 0.4762, 0.9601], ["Zr", 0.8991, 0.6619, 0.8299], ["O", 0.827, 0.1823, 0.6344], ["O", 0.8866, 0.0393, 0.7035], ["O", 0.1472, 0.4486, 0.8632], ["O", 0.1591, 0.7318, 0.9007], ["N", 0.6605, 0.8717, 0.9635], ["Si", 0.8191, 0.2763, 0.7705], ["O", 0.4659, 0.6122, 0.7299], ["O", 0.8139, 0.6775, 0.8673], ["Zr", 0.0926, 0.584, 0.7723], ["O", 0.1589, 0.0579, 0.92], ["Si", 0.6635, 0.4905, 0.9497], ["Zr", 0.7065, 0.0481, 0.7149], ["N", 0.6203, 0.9284, 0.8676], ["Zr", 0.8583, 0.6904, 0.7169], ["Zr", 0.181, 0.9804, 0.665], ["Si", 0.4994, 0.947, 0.8433], ["O", 0.0252, 0.5155, 0.6294], ["O", 0.127, 0.8907, 0.8619], ["Zr", 0.3209, 0.2995, 0.9353], ["O", 0.1684, 0.0015, 0.7412], ["O", 0.5145, 0.3107, 0.8111], ["Si", 0.3459, 0.3112, 0.7039], ["Zr", 0.1793, 0.6404, 0.935], ["N", 0.9805, 0.826, 0.6847], ["N", 0.4982, 0.0158, 0.9619], ["O", 0.8313, 0.2177, 0.8702], ["O", 0.9323, 0.7973, 0.9182], ["O", 0.2663, 0.3212, 0.8937], ["O", 0.0599, 0.6245, 0.8487], ["Si", 0.1768, 0.7691, 0.8658], ["O", 0.9793, 0.5611, 0.732], ["O", 0.9895, 0.987, 0.6353], ["O", 0.328, 0.6691, 0.6316], ["O", 0.4653, 0.814, 0.917], ["Zr", 0.1356, 0.0772, 0.8742], ["N", 0.1639, 0.3335, 0.6345], ["Si", 0.9714, 0.1949, 0.7945], ["O", 0.1556, 0.8333, 0.6319], ["Zr", 0.9766, 0.6304, 0.659], ["Zr", 0.098, 0.9368, 0.782], ["O", 0.4956, 0.9861, 0.6318], ["N", 0.2662, 0.5807, 0.7673], ["O", 0.931, 0.0287, 0.8736], ["Zr", 0.4037, 0.8443, 0.6644], ["O", 0.8656, 0.281, 0.7346], ["O", 0.2272, 0.5057, 0.9185], ["O", 0.7073, 0.3354, 0.7725], ["Si", 0.5302, 0.6993, 0.6996], ["O", 0.1347, 0.8508, 0.9616], ["O", 0.7923, 0.0432, 0.9164], ["N", 0.9819, 0.3685, 0.7889], ["O", 0.4915, 0.0951, 0.8437], ["N", 0.3601, 0.9938, 0.6868], ["N", 0.7268, 0.5904, 0.7968], ["N", 0.5024, 0.3041, 0.7], ["O", 0.0245, 0.525, 0.9639], ["O", 0.8006, 0.629, 0.9662], ["O", 0.4607, 0.2224, 0.9206], ["O", 0.6811, 0.8364, 0.6327], ["Si", 0.8224, 0.015, 0.9493], ["O", 0.8286, 0.6598, 0.633], ["Si", 0.0476, 0.9176, 0.9401], ["O", 0.079, 0.7425, 0.794], ["O", 0.8486, 0.1615, 0.9663], ["Si", 0.2672, 0.4728, 0.8856], ["Si", 0.7822, 0.6908, 0.9003], ["O", 0.5789, 0.9616, 0.7501], ["Si", 0.6822, 0.4162, 0.8019], ["N", 0.1908, 0.1648, 0.6863], ["Si", 0.2609, 0.2748, 0.6533], ["Si", 0.5449, 0.7747, 0.8894], ["Si", 0.4003, 0.1596, 0.826], ["Si", 0.7903, 0.2767, 0.6578], ["O", 0.4247, 0.6147, 0.8782], ["N", 0.8784, 0.8068, 0.7527], ["N", 0.3711, 0.4245, 0.6754], ["Zr", 0.6053, 0.4845, 0.6664], ["O", 0.1732, 0.6932, 0.6755], ["O", 0.7989, 0.523, 0.6857], ["N", 0.7875, 0.1133, 0.7846], ["O", 0.7033, 0.531, 0.9159], ["O", 0.7008, 0.3426, 0.6363], ["Zr", 0.816, 0.8833, 0.6667], ["Si", 0.5018, 0.1748, 0.9503], ["Si", 0.7978, 0.059, 0.8799], ["O", 0.6738, 0.7567, 0.9038], ["O", 0.303, 0.1877, 0.8493], ["Si", 0.7807, 0.7577, 0.784], ["O", 0.3567, 0.7213, 0.9657], ["N", 0.8067, 0.4349, 0.8274], ["Zr", 0.1905, 0.5025, 0.6631], ["N", 0.6749, 0.678, 0.6906], ["O", 0.0088, 0.2118, 0.8281], ["N", 0.315, 0.1688, 0.6357], ["O", 0.3414, 0.821, 0.8557], ["O", 0.2838, 0.0468, 0.8029], ["Si", 0.9778, 0.4258, 0.7134], ["O", 0.0471, 0.1258, 0.7744], ["Si", 0.5034, 0.1577, 0.6889], ["O", 0.3772, 0.6564, 0.6839], ["O", 0.9124, 0.8558, 0.8092], ["N", 0.6674, 0.1748, 0.6845], ["Si", 0.2947, 0.4982, 0.7396]]}, "structure_after_r2scan": {"lattice_angstrom": [[9.228, 5.328, 0.0], [-9.228, 5.328, 0.0], [0.0, 0.0, 45.933]], "sites_fractional": [["Si", 0.0053, 0.5001, 0.5944], ["Si", 0.164, 0.8308, 0.5955], ["Si", 0.9976, 0.9961, 0.5985], ["Si", 0.1653, 0.3288, 0.5973], ["Si", 0.3331, 0.6645, 0.5956], ["Si", 0.3305, 0.1632, 0.5983], ["Si", 0.5041, 0.4995, 0.5956], ["Si", 0.6673, 0.8316, 0.5972], ["Si", 0.4983, 0.9946, 0.5966], ["Si", 0.6719, 0.3316, 0.5985], ["Si", 0.832, 0.6651, 0.5969], ["Si", 0.833, 0.1676, 0.5979], ["C", 0.1686, 0.6674, 0.5816], ["C", 0.3328, 0.9984, 0.5835], ["C", 0.1644, 0.1623, 0.5836], ["C", 0.3336, 0.4969, 0.5832], ["C", 0.5011, 0.8305, 0.5828], ["C", 0.5024, 0.3292, 0.5843], ["C", 0.6685, 0.6672, 0.5825], ["C", 0.8338, 0.0011, 0.5844], ["C", 0.6662, 0.1648, 0.584], ["C", 0.8342, 0.4984, 0.5836], ["C", 0.9976, 0.8316, 0.583], ["C", 0.9999, 0.3305, 0.5829], ["Si", 0.1672, 0.6672, 0.5412], ["Si", 0.3331, 1.0, 0.5422], ["Si", 0.1658, 0.1655, 0.5424], ["Si", 0.3333, 0.4993, 0.542], ["Si", 0.5003, 0.8326, 0.5419], ["Si", 0.5006, 0.3318, 0.5425], ["Si", 0.6673, 0.6673, 0.5418], ["Si", 0.8338, 0.0006, 0.5426], ["Si", 0.6665, 0.1666, 0.5423], ["Si", 0.8328, 0.4995, 0.5421], ["Si", 0.9992, 0.8333, 0.542], ["Si", 0.9999, 0.3321, 0.5419], ["C", 0.1667, 0.5, 0.5282], ["C", 0.3333, 0.8333, 0.5282], ["C", 0.1667, 1.0, 0.5282], ["C", 0.3333, 0.3333, 0.5282], ["C", 0.5, 0.6667, 0.5282], ["C", 0.5, 0.1667, 0.5282], ["C", 0.6667, 0.5, 0.5282], ["C", 0.8333, 0.8333, 0.5282], ["C", 0.6667, 1.0, 0.5282], ["C", 0.8333, 0.3333, 0.5282], ["C", 0.0, 0.6667, 0.5282], ["C", 0.0, 0.1667, 0.5282], ["Si", 0.1667, 0.5, 0.487], ["Si", 0.3333, 0.8333, 0.487], ["Si", 0.1667, 1.0, 0.487], ["Si", 0.3333, 0.3333, 0.487], ["Si", 0.5, 0.6667, 0.487], ["Si", 0.5, 0.1667, 0.487], ["Si", 0.6667, 0.5, 0.487], ["Si", 0.8333, 0.8333, 0.487], ["Si", 0.6667, 1.0, 0.487], ["Si", 0.8333, 0.3333, 0.487], ["Si", 0.0, 0.6667, 0.487], ["Si", 0.0, 0.1667, 0.487], ["C", 0.1667, 0.6667, 0.4732], ["C", 0.3333, 0.0, 0.4732], ["C", 0.1667, 0.1667, 0.4732], ["C", 0.3333, 0.5, 0.4732], ["C", 0.5, 0.8333, 0.4732], ["C", 0.5, 0.3333, 0.4732], ["C", 0.6667, 0.6667, 0.4732], ["C", 0.8333, 0.0, 0.4732], ["C", 0.6667, 0.1667, 0.4732], ["C", 0.8333, 0.5, 0.4732], ["C", 0.0, 0.8333, 0.4732], ["C", 0.0, 0.3333, 0.4732], ["Si", 0.1667, 0.6667, 0.4322], ["Si", 0.3333, 0.0, 0.4322], ["Si", 0.1667, 0.1667, 0.4322], ["Si", 0.3333, 0.5, 0.4322], ["Si", 0.5, 0.8333, 0.4322], ["Si", 0.5, 0.3333, 0.4322], ["Si", 0.6667, 0.6667, 0.4322], ["Si", 0.8333, 0.0, 0.4322], ["Si", 0.6667, 0.1667, 0.4322], ["Si", 0.8333, 0.5, 0.4322], ["Si", 0.0, 0.8333, 0.4322], ["Si", 0.0, 0.3333, 0.4322], ["C", 1.0, 0.5, 0.4186], ["C", 0.1667, 0.8333, 0.4186], ["C", 0.0, 0.0, 0.4186], ["C", 0.1667, 0.3333, 0.4186], ["C", 0.3333, 0.6667, 0.4186], ["C", 0.3333, 0.1667, 0.4186], ["C", 0.5, 0.5, 0.4186], ["C", 0.6667, 0.8333, 0.4186], ["C", 0.5, 1.0, 0.4186], ["C", 0.6667, 0.3333, 0.4186], ["C", 0.8333, 0.6667, 0.4186], ["C", 0.8333, 0.1667, 0.4186], ["Si", 1.0, 0.5, 0.3773], ["Si", 0.1667, 0.8333, 0.3773], ["Si", 0.0, 0.0, 0.3773], ["Si", 0.1667, 0.3333, 0.3773], ["Si", 0.3333, 0.6667, 0.3773], ["Si", 0.3333, 0.1667, 0.3773], ["Si", 0.5, 0.5, 0.3773], ["Si", 0.6667, 0.8333, 0.3773], ["Si", 0.5, 1.0, 0.3773], ["Si", 0.6667, 0.3333, 0.3773], ["Si", 0.8333, 0.6667, 0.3773], ["Si", 0.8333, 0.1667, 0.3773], ["C", 0.1667, 0.6667, 0.3636], ["C", 0.3333, 0.0, 0.3636], ["C", 0.1667, 0.1667, 0.3636], ["C", 0.3333, 0.5, 0.3636], ["C", 0.5, 0.8333, 0.3636], ["C", 0.5, 0.3333, 0.3636], ["C", 0.6667, 0.6667, 0.3636], ["C", 0.8333, 0.0, 0.3636], ["C", 0.6667, 0.1667, 0.3636], ["C", 0.8333, 0.5, 0.3636], ["C", 0.0, 0.8333, 0.3636], ["C", 0.0, 0.3333, 0.3636], ["H", 0.1667, 0.6667, 0.3403], ["H", 0.3333, 0.0, 0.3403], ["H", 0.1667, 0.1667, 0.3403], ["H", 0.3333, 0.5, 0.3403], ["H", 0.5, 0.8333, 0.3403], ["H", 0.5, 0.3333, 0.3403], ["H", 0.6667, 0.6667, 0.3403], ["H", 0.8333, 0.0, 0.3403], ["H", 0.6667, 0.1667, 0.3403], ["H", 0.8333, 0.5, 0.3403], ["H", 0.0, 0.8333, 0.3403], ["H", 0.0, 0.3333, 0.3403], ["Si", 0.0031, 0.5047, 0.9983], ["Si", 0.1594, 0.8397, 0.9982], ["Si", 0.9923, 0.9975, 0.9992], ["Si", 0.1688, 0.3311, 0.9976], ["Si", 0.335, 0.6743, 0.0011], ["Si", 0.3352, 0.1679, 0.0028], ["Si", 0.4975, 0.497, 0.9967], ["Si", 0.6663, 0.8382, 0.0004], ["Si", 0.4996, 0.0053, 0.0006], ["Si", 0.668, 0.3345, 0.0006], ["Si", 0.8263, 0.6614, 0.0005], ["Si", 0.8364, 0.1696, 0.0011], ["C", 0.1669, 0.6738, 0.0123], ["C", 0.33, 0.9983, 0.0139], ["C", 0.1642, 0.1641, 0.0131], ["C", 0.3329, 0.5028, 0.0113], ["C", 0.5, 0.8377, 0.0142], ["C", 0.5007, 0.336, 0.0147], ["C", 0.662, 0.6671, 0.0127], ["C", 0.8327, 0.0016, 0.0148], ["C", 0.6677, 0.1683, 0.0138], ["C", 0.8355, 0.4999, 0.0138], ["C", 0.994, 0.8319, 0.0129], ["C", 0.0042, 0.3378, 0.0123], ["Si", 0.1664, 0.6683, 0.0543], ["Si", 0.3323, 0.9987, 0.055], ["Si", 0.1655, 0.166, 0.0545], ["Si", 0.3336, 0.5002, 0.0539], ["Si", 0.5002, 0.8343, 0.0552], ["Si", 0.5005, 0.3347, 0.055], ["Si", 0.6651, 0.6663, 0.0542], ["Si", 0.8335, 0.9998, 0.0552], ["Si", 0.6667, 0.1669, 0.055], ["Si", 0.8338, 0.4994, 0.0547], ["Si", 0.999, 0.833, 0.0545], ["Si", 0.0013, 0.3345, 0.0541], ["C", 0.1667, 0.5, 0.0684], ["C", 0.3333, 0.8333, 0.0684], ["C", 0.1667, 1.0, 0.0684], ["C", 0.3333, 0.3333, 0.0684], ["C", 0.5, 0.6667, 0.0684], ["C", 0.5, 0.1667, 0.0684], ["C", 0.6667, 0.5, 0.0684], ["C", 0.8333, 0.8333, 0.0684], ["C", 0.6667, 1.0, 0.0684], ["C", 0.8333, 0.3333, 0.0684], ["C", 0.0, 0.6667, 0.0684], ["C", 0.0, 0.1667, 0.0684], ["Si", 0.1667, 0.5, 0.1096], ["Si", 0.3333, 0.8333, 0.1096], ["Si", 0.1667, 1.0, 0.1096], ["Si", 0.3333, 0.3333, 0.1096], ["Si", 0.5, 0.6667, 0.1096], ["Si", 0.5, 0.1667, 0.1096], ["Si", 0.6667, 0.5, 0.1096], ["Si", 0.8333, 0.8333, 0.1096], ["Si", 0.6667, 1.0, 0.1096], ["Si", 0.8333, 0.3333, 0.1096], ["Si", 0.0, 0.6667, 0.1096], ["Si", 0.0, 0.1667, 0.1096], ["C", 0.1667, 0.6667, 0.1234], ["C", 0.3333, 0.0, 0.1234], ["C", 0.1667, 0.1667, 0.1234], ["C", 0.3333, 0.5, 0.1234], ["C", 0.5, 0.8333, 0.1234], ["C", 0.5, 0.3333, 0.1234], ["C", 0.6667, 0.6667, 0.1234], ["C", 0.8333, 0.0, 0.1234], ["C", 0.6667, 0.1667, 0.1234], ["C", 0.8333, 0.5, 0.1234], ["C", 0.0, 0.8333, 0.1234], ["C", 0.0, 0.3333, 0.1234], ["Si", 0.1667, 0.6667, 0.1645], ["Si", 0.3333, 0.0, 0.1645], ["Si", 0.1667, 0.1667, 0.1645], ["Si", 0.3333, 0.5, 0.1645], ["Si", 0.5, 0.8333, 0.1645], ["Si", 0.5, 0.3333, 0.1645], ["Si", 0.6667, 0.6667, 0.1645], ["Si", 0.8333, 0.0, 0.1645], ["Si", 0.6667, 0.1667, 0.1645], ["Si", 0.8333, 0.5, 0.1645], ["Si", 0.0, 0.8333, 0.1645], ["Si", 0.0, 0.3333, 0.1645], ["C", 1.0, 0.5, 0.178], ["C", 0.1667, 0.8333, 0.178], ["C", 0.0, 0.0, 0.178], ["C", 0.1667, 0.3333, 0.178], ["C", 0.3333, 0.6667, 0.178], ["C", 0.3333, 0.1667, 0.178], ["C", 0.5, 0.5, 0.178], ["C", 0.6667, 0.8333, 0.178], ["C", 0.5, 1.0, 0.178], ["C", 0.6667, 0.3333, 0.178], ["C", 0.8333, 0.6667, 0.178], ["C", 0.8333, 0.1667, 0.178], ["Si", 1.0, 0.5, 0.2193], ["Si", 0.1667, 0.8333, 0.2193], ["Si", 0.0, 0.0, 0.2193], ["Si", 0.1667, 0.3333, 0.2193], ["Si", 0.3333, 0.6667, 0.2193], ["Si", 0.3333, 0.1667, 0.2193], ["Si", 0.5, 0.5, 0.2193], ["Si", 0.6667, 0.8333, 0.2193], ["Si", 0.5, 1.0, 0.2193], ["Si", 0.6667, 0.3333, 0.2193], ["Si", 0.8333, 0.6667, 0.2193], ["Si", 0.8333, 0.1667, 0.2193], ["C", 0.1667, 0.6667, 0.233], ["C", 0.3333, 0.0, 0.233], ["C", 0.1667, 0.1667, 0.233], ["C", 0.3333, 0.5, 0.233], ["C", 0.5, 0.8333, 0.233], ["C", 0.5, 0.3333, 0.233], ["C", 0.6667, 0.6667, 0.233], ["C", 0.8333, 0.0, 0.233], ["C", 0.6667, 0.1667, 0.233], ["C", 0.8333, 0.5, 0.233], ["C", 0.0, 0.8333, 0.233], ["C", 0.0, 0.3333, 0.233], ["H", 0.1667, 0.6667, 0.2563], ["H", 0.3333, 0.0, 0.2563], ["H", 0.1667, 0.1667, 0.2563], ["H", 0.3333, 0.5, 0.2563], ["H", 0.5, 0.8333, 0.2563], ["H", 0.5, 0.3333, 0.2563], ["H", 0.6667, 0.6667, 0.2563], ["H", 0.8333, 0.0, 0.2563], ["H", 0.6667, 0.1667, 0.2563], ["H", 0.8333, 0.5, 0.2563], ["H", 0.0, 0.8333, 0.2563], ["H", 0.0, 0.3333, 0.2563], ["Si", 0.6582, 0.9331, 0.7847], ["Zr", 0.9766, 0.3907, 0.8436], ["O", 0.5411, 0.9049, 0.8103], ["N", 0.2644, 0.3095, 0.7356], ["O", 0.528, 0.502, 0.6302], ["N", 0.962, 0.9797, 0.9613], ["O", 0.3539, 0.1601, 0.9672], ["N", 0.9487, 0.3852, 0.6788], ["O", 0.1903, 0.3172, 0.9627], ["O", 0.6773, 0.7925, 0.7843], ["N", 0.656, 0.3291, 0.9628], ["Si", 0.5111, 0.8656, 0.9499], ["O", 0.1576, 0.4579, 0.712], ["Zr", 0.0762, 0.0749, 0.7289], ["N", 0.6003, 0.8689, 0.6912], ["N", 0.501, 0.4735, 0.959], ["Zr", 0.9301, 0.6836, 0.8303], ["O", 0.828, 0.1812, 0.6341], ["O", 0.8903, 0.0284, 0.701], ["O", 0.1834, 0.4512, 0.8534], ["O", 0.193, 0.7846, 0.9027], ["N", 0.6627, 0.8714, 0.9632], ["Si", 0.8497, 0.2505, 0.7759], ["O", 0.4562, 0.5992, 0.7303], ["O", 0.8199, 0.677, 0.8662], ["Zr", 0.0771, 0.5644, 0.7763], ["O", 0.1636, 0.0625, 0.9187], ["Si", 0.665, 0.4895, 0.949], ["Zr", 0.7193, 0.0454, 0.7145], ["N", 0.6339, 0.9278, 0.8678], ["Zr", 0.857, 0.6814, 0.7168], ["Zr", 0.1881, 0.97, 0.6652], ["Si", 0.521, 0.9499, 0.8429], ["O", 0.02, 0.5053, 0.6298], ["O", 0.1297, 0.897, 0.8566], ["Zr", 0.3181, 0.288, 0.9335], ["O", 0.1971, 0.9964, 0.742], ["O", 0.5551, 0.3295, 0.8115], ["Si", 0.3406, 0.2943, 0.7047], ["Zr", 0.1792, 0.6536, 0.9337], ["N", 0.9824, 0.8152, 0.6851], ["N", 0.4988, 0.0137, 0.9613], ["O", 0.8579, 0.2136, 0.8678], ["O", 0.942, 0.7927, 0.9177], ["O", 0.269, 0.3314, 0.8931], ["O", 0.0759, 0.634, 0.8548], ["Si", 0.1952, 0.7931, 0.8672], ["O", 0.9747, 0.5411, 0.7339], ["O", 0.9858, 0.9802, 0.6348], ["O", 0.3256, 0.6634, 0.6311], ["O", 0.4744, 0.8155, 0.9166], ["Zr", 0.1458, 0.0966, 0.8663], ["N", 0.1658, 0.3267, 0.6346], ["Si", 0.0066, 0.1713, 0.8002], ["O", 0.1503, 0.8244, 0.6313], ["Zr", 0.9781, 0.6248, 0.6591], ["Zr", 0.1441, 0.9515, 0.7832], ["O", 0.4941, 0.9799, 0.6316], ["N", 0.2399, 0.5568, 0.7651], ["O", 0.9333, 0.0121, 0.876], ["Zr", 0.4132, 0.8366, 0.6642], ["O", 0.8989, 0.2668, 0.7391], ["O", 0.2016, 0.5204, 0.9098], ["O", 0.7457, 0.3204, 0.7758], ["Si", 0.5294, 0.6896, 0.7008], ["O", 0.1383, 0.8526, 0.9611], ["O", 0.7963, 0.0472, 0.9166], ["N", 0.005, 0.3417, 0.7977], ["O", 0.5435, 0.1115, 0.8407], ["N", 0.366, 0.984, 0.6864], ["N", 0.7757, 0.5963, 0.79], ["N", 0.5013, 0.2924, 0.7014], ["O", 0.0277, 0.5285, 0.9629], ["O", 0.8005, 0.6283, 0.9658], ["O", 0.4657, 0.2216, 0.9198], ["O", 0.6766, 0.8337, 0.6329], ["Si", 0.8252, 0.0147, 0.9493], ["O", 0.8321, 0.6605, 0.6331], ["Si", 0.0546, 0.9222, 0.9385], ["O", 0.1093, 0.7503, 0.7957], ["O", 0.8493, 0.1607, 0.966], ["Si", 0.2753, 0.4819, 0.882], ["Si", 0.7917, 0.6904, 0.8997], ["O", 0.6187, 0.9741, 0.7529], ["Si", 0.7204, 0.425, 0.8002], ["N", 0.1892, 0.1464, 0.6868], ["Si", 0.2561, 0.2608, 0.654], ["Si", 0.5575, 0.7771, 0.89], ["Si", 0.4446, 0.1766, 0.827], ["Si", 0.7926, 0.273, 0.6583], ["O", 0.4375, 0.6201, 0.8778], ["N", 0.9056, 0.8332, 0.7489], ["N", 0.3691, 0.407, 0.6758], ["Zr", 0.6005, 0.4713, 0.6671], ["O", 0.1767, 0.6888, 0.6747], ["O", 0.8003, 0.5161, 0.6855], ["N", 0.82, 0.0901, 0.7909], ["O", 0.7109, 0.5295, 0.9152], ["O", 0.7002, 0.3378, 0.6368], ["Zr", 0.8176, 0.8722, 0.6656], ["Si", 0.5052, 0.1741, 0.9497], ["Si", 0.8093, 0.0537, 0.8805], ["O", 0.6845, 0.7568, 0.9044], ["O", 0.3504, 0.1933, 0.8526], ["Si", 0.8138, 0.7652, 0.7806], ["O", 0.3564, 0.7182, 0.9644], ["N", 0.8492, 0.4598, 0.8258], ["Zr", 0.1916, 0.4949, 0.6632], ["N", 0.6728, 0.6668, 0.6913], ["O", 0.0772, 0.1606, 0.8304], ["N", 0.3127, 0.1587, 0.6357], ["O", 0.356, 0.8427, 0.855], ["O", 0.3296, 0.067, 0.8032], ["Si", 0.9852, 0.4139, 0.7153], ["O", 0.076, 0.117, 0.775], ["Si", 0.5063, 0.1481, 0.6906], ["O", 0.3849, 0.6446, 0.6816], ["O", 0.9373, 0.8601, 0.8067], ["N", 0.6714, 0.169, 0.6849], ["Si", 0.2854, 0.4792, 0.7388]]}, "definitions": "The barrier for holes is the channel's valence edge less the insulator's, and that for electrons is the insulator's conduction edge less the channel's. By our own rule, the glass's valence edge passes over one filled level for every 20 anions, which in oxides usually puts it 0.2 to 0.7 eV under the highest, and with nitrogen can put it further. Its conduction edge passes over up to as many empty levels that are spread over fewer than ten atoms.", "notes_on_the_results": {"known_limit": "Against 12 measured cases on GaN and SiC, ten of this method's conduction edges were within about 0.8 eV, as often high as low. MgO's was about 3 eV too low, and that of an oxide of Al and Ti 1.5 eV too high. So a change in the barrier for electrons between insulators was no better than predicting none. "}, "run_times": ["r²SCAN and HSE06 on the channel's crystal (8 atoms): 8 s on 16 vCPUs (Intel Xeon).", "melt, quench and vibrations of the glass with PET-MAD, 6 runs (115 atoms): 2,678 to 3,221 s each on 4 vCPUs (AMD EPYC).", "r²SCAN relaxation of the glass in the DFT code, 6 runs (115 atoms): 115 to 345 s each on 16 vCPUs (AMD EPYC).", "levels of the glass in the DFT code, once with HSE06 and twice with dielectric-dependent PBE0, 6 runs (115 atoms): 220 to 554 s each on 16 vCPUs (AMD EPYC, Intel Xeon).", "melt and quench of the insulator on the channel with PET-MAD, 10 runs (288 atoms): 676 to 1,697 s each on 16 vCPUs (AMD EPYC, Intel Xeon).", "r²SCAN relaxation of the stack in the DFT code, 10 runs (384 atoms): 185 to 578 s each on 16 vCPUs (AMD EPYC, Intel Xeon)."]}